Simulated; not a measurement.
{"formula": "Ba3AsI2", "space_group": "C2/m", "property": "band gap", "method": {"name": "HSE06, without phonons or spin–orbit coupling, but for the values that name the coupling", "program": "dft", "known_error": "In our tests HSE06 closed several narrow gaps, of up to 0.3 eV, and an optical one of 0.75 eV. A zero can also be false where the real crystal has a lower symmetry."}, "notes": ["The calculation keeps the crystal's symmetry, so it could miss a gap that needs orbitals or charges to order, or atoms to pair."], "values": {"band_gap_eV": 0.0, "band_gap_with_spin_orbit_eV": 0.0}, "structure": {"cell": {"a": 8.41, "b": 14.501, "c": 8.515, "beta": 109.04}, "sites": [["Ba", "4i", 0.2851, 0, 0.783], ["Ba", "8j", 0.2464, 0.321, 0.7767], ["As", "4g", 0, 0.3322, 0], ["I", "2a", 0, 0, 0], ["I", "2d", 0, 0.5, 0.5], ["I", "4h", 0, 0.157, 0.5]], "relaxed_in": "r²SCAN+rVV10", "starting_structure": "a calculated one from the Alexandria database"}, "ground_state": {"method": "r²SCAN+rVV10", "program": "dft", "energy_above_hull_meV_per_atom": 0, "band_gap_eV": 0.0, "band_gap_with_spin_orbit_eV": 0.0, "magnetic_order": "none"}, "notes_on_the_results": {"notes": ["When HSE06 is made self-consistent with spin–orbit coupling, there is still no gap."]}, "run_times": {"this_property": ["HSE06 single point with band energies (12 atoms, 36 k-points, bands at 8 k-points): 72 s on 32 vCPUs (Intel Xeon).", "r²SCAN+SOC single point with band energies (12 atoms, 63 k-points, with a search for the band edges over many further k-points): 56 s on 16 vCPUs (AMD EPYC).", "HSE06+SOC single point with band energies (12 atoms, 36 k-points, bands at 4 k-points): 5.6 min on 32 vCPUs (Intel Xeon).", "r²SCAN single point (12 atoms, 3×3×3 k-mesh): 16 s on 4 vCPUs (Intel Xeon).", "r²SCAN single point (12 atoms, 192 k-points): 15 s on 16 vCPUs (AMD EPYC).", "r²SCAN single point with band energies (12 atoms, 96 k-points, bands at 150 k-points): 22 s on 16 vCPUs (AMD EPYC).", "Together these used 4.1 vCPU-hours."]}}